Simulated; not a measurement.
{"formula": "Ca2Ag5Al5", "space_group": "Pmmm", "property": "orbital make-up of the electronic states", "method": {"name": "r²SCAN, with Löwdin's projections of the states", "program": "our DFT code", "known_error": "In our tests on 61 crystals, our DFT code and VASP agreed within 0.05 eV on a centre and 1 point on a share nine times in ten, but another choice of orbitals often changes a share by 10 to 60% of itself, and typically moves a centre by 0.1 eV, or by 0.3 for an early metal's d and 0.7 for a metal's p."}, "notes": ["Our DFT code projects the states on free atoms' orbitals, made orthogonal by Löwdin's method, and our own script averages over energy, so counts and shares are approximate.", "A shell's centre is the mean energy of the middle 80% of its filled states, over all its element's atoms, and its marks are the means around their 10% and 90% points. Its count includes its share of the bonds, so a formally empty shell has one too.", "Energies are from the Fermi level, and states are counted down to −12 eV, or −17 for Al 3p. A shell may have gaps between its marks, so its centre is a mean and needn't be a level. Weight in a distant band can pull a mark far out, and the centre too.", "Densities of states are of both spins, and are converged to about 5%, except beside narrow peaks and in dips. Those at the Fermi level are averaged over about 0.1 eV, so beside a steep edge they take in its tail.", "The rest of the states lies in shells that aren't named, such as most elements' outer s, or in no orbital, as between the atoms. Most metals' empty p shells aren't projected on, so their neighbours' counts and shares take in part of that weight.", "The empty d shell of Ca is projected on for the shares, and not for the counts.", "The d shell of Ca is wide enough to take in part of the neighbours' states, so its weight at the Fermi level can be too high."], "caution": "The crystal's structure or ground state is in some doubt; see the notes after the results.", "values": {"filled_shells": {"Ag 4d": {"electrons_per_atom": 9.8, "centre_eV": -5.58, "lower_mark_eV": -6.5, "upper_mark_eV": -4.4}, "Al 3p": {"electrons_per_atom": 2.7, "centre_eV": -3.08, "lower_mark_eV": -7.1, "upper_mark_eV": -0.5}}, "states_at_the_fermi_level_per_eV_per_atom": 0.33, "mean_states_per_eV_per_atom_in_ranges_from_the_fermi_level": {"−1.5 to 0 eV": 0.39, "−0.3 to 0 eV": 0.37, "0 to 0.3 eV": 0.31, "0 to 1.5 eV": 0.25}, "shares_at_the_fermi_level_percent": {"Al 3p": 46, "Ca 3d": 22, "Ag 4d": 7, "the rest": 25}, "states_at_the_fermi_level_per_eV_per_atom_of_its_element": {"Ca 3d": 0.43, "Ag 4d": 0.052, "Al 3p": 0.37}}, "structure": {"cell": {"a": 4.427, "b": 5.445, "c": 9.637}, "sites": [["Ca", "1a", 0, 0, 0], ["Ca", "1g", 0, 0.5, 0.5], ["Ag", "1d", 0.5, 0, 0.5], ["Ag", "2q", 0, 0, 0.3196], ["Ag", "2r", 0, 0.5, 0.166], ["Al", "1f", 0.5, 0.5, 0], ["Al", "4v", 0.5, 0.252, 0.253]], "relaxed_in": "r²SCAN", "starting_structure": "a calculated one from the Open Quantum Materials Database"}, "ground_state": {"method": "r²SCAN", "program": "our DFT code", "energy_above_hull_meV_per_atom": 1, "magnetic_order": "none"}, "notes_on_the_results": {"notes": ["Within 1.5 eV of the Fermi level the density of states, per eV and atom and averaged over about 0.1 eV, is highest (0.45) at −1.35 eV. Within 1.5 eV of the Fermi level it is lowest (0.18) at +0.95 eV.", "The remaining notes are on the crystal's structure and ground state.", "Learned potentials relaxed some other structures of this formula and put them higher, and DFT didn't calculate them, so one may still be lower."]}, "run_times": {"this_property": ["Our DFT code, r²SCAN single point with density of states, 2 runs (12 atoms, 224 k-points, 1,260-point k-mesh for the density of states): 20 to 27 s each on 16 vCPUs (AMD EPYC).", "Of these, the runs added for the analysis of the shells (methods run: r²SCAN) used 5.3 vCPU-minutes.", "Of these, the runs added for the analysis of the Fermi level (methods run: r²SCAN) used 7.2 vCPU-minutes.", "A calculation may also rest on runs that weren't added for it."]}}